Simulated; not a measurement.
{"series": "Knocking Cl, kicked with any ligands of its own, off Si(100)-(2×1), with one H on each dimer atom, along the normal, after a modification (6 in the cell, or 5.1 per nm²)", "what_changes": "the modifier, and with it the site", "about": "These values are gathered from the members' own records, and the series may have further members that aren't given here. A pair of members is compared in the methods that have both. The methods disagree on it if two put it in opposite orders, each by more than any stated margin, and it's otherwise too close to tell if one is within that margin. Signs are counted likewise. A percentage is null where the mean size is within the margin. Agreement between methods doesn't show that they're right.", "quantities": [{"quantity": "the least kick that takes it off, in eV", "methods_and_checks": ["Molecular dynamics in r²SCAN in VASP, on few k-points, with each threshold found to within 3%. Where surfaces are compared, each has one site, chosen for its few bonds to the host, and beside a foreign atom if any is. It needn't be the easiest site. A group's atoms all get the same velocity, and the threshold for a recoil of just one of them could be quite different. A sample was searched again in other functionals. Three thresholds in r²SCAN were checked against electron-beam damage. A threshold's largest part is the energy to free an atom, which was checked by 24 elements' cohesive energies, without zero-point or spin–orbit terms. In r²SCAN those are a mean of 0.36 eV (6%) off, and the differences between elements 0.51 eV (25%), of which 94% have the right sign. The three thresholds meet the marks that were set beforehand, but those differences miss theirs, of 20%, so a comparison between elemental solids is rough."], "members": [{"member": "H replaced by Cl: Cl from atom 72, with 1 bond to Si", "r²SCAN": 5.01}, {"member": "added HCl: Cl from atom 71, with 1 bond to Si", "note": "Cl₃Si leaves.", "r²SCAN": 4.49}]}, {"quantity": "the frozen removal energy, in eV", "methods_and_checks": ["In VASP, on few k-points. The energy to take the kicked atoms far away with every atom frozen, theirs and the slab's, as single points on the r²SCAN structure. The slab and the free atoms are each neutral, and each the lowest that a few starting spins led to. The other methods start from r²SCAN's electronic states, and only rVV10 has long-range dispersion. Nothing relaxes, so it's more than a desorption energy. It can't be measured."], "members": [{"member": "H replaced by Cl: Cl from atom 72, with 1 bond to Si", "r²SCAN": 4.09, "r²SCAN+rVV10": 4.21, "PBEsol": 4.36, "RPBE": 3.82, "HSE06": 4.09}, {"member": "added HCl: Cl from atom 71, with 1 bond to Si", "r²SCAN": 4.46, "r²SCAN+rVV10": 4.56, "PBEsol": 4.71, "RPBE": 4.15, "HSE06": 4.44}], "agreement": {"margin": 0.1, "all methods": {"on_each_member's_sign": {"agree": 2, "disagree": 0}, "on_each_pair's_order": {"agree": 1, "disagree": 0}}, "r²SCAN+rVV10 against r²SCAN": {"on_each_member's_sign": {"agree": 2, "disagree": 0}, "on_each_pair's_order": {"agree": 1, "disagree": 0}, "mean_difference": 0.11, "mean_absolute_difference_as_percent_of_the_mean_size": 2.6, "mean_absolute_difference_in_changes_between_members_as_percent_of_their_mean_size": 5.4}, "PBEsol against r²SCAN": {"on_each_member's_sign": {"agree": 2, "disagree": 0}, "on_each_pair's_order": {"agree": 1, "disagree": 0}, "mean_difference": 0.26, "mean_absolute_difference_as_percent_of_the_mean_size": 6.1, "mean_absolute_difference_in_changes_between_members_as_percent_of_their_mean_size": 5.4}, "RPBE against r²SCAN": {"on_each_member's_sign": {"agree": 2, "disagree": 0}, "on_each_pair's_order": {"agree": 1, "disagree": 0}, "mean_difference": -0.29, "mean_absolute_difference_as_percent_of_the_mean_size": 6.8, "mean_absolute_difference_in_changes_between_members_as_percent_of_their_mean_size": 10.8}, "HSE06 against r²SCAN": {"on_each_member's_sign": {"agree": 2, "disagree": 0}, "on_each_pair's_order": {"agree": 1, "disagree": 0}, "mean_difference": -0.01, "mean_absolute_difference_as_percent_of_the_mean_size": 0.2, "mean_absolute_difference_in_changes_between_members_as_percent_of_their_mean_size": 5.4}}}]}